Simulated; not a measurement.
{"formula": "Ca8IrBi2", "space_group": "C2/m", "property": "Mössbauer parameters", "of": {"nucleus": "193Ir"}, "method": {"name": "r²SCAN", "program": "dft", "known_error": "These runs use the DFT code's usual PAW data, as the ground state did."}, "notes": ["The hyperfine field rests on the calculated magnetic order, leaves out its orbital and dipolar parts, which can be as large, and isn't given as a value. It has hardly been tested at this nucleus, and may be several times off.", "Spin–orbit coupling is left out, which can move the gradients at and beside Ir and Bi. In our tests it moved some heavy elements' by next to nothing, and Bi's in Bi₂Se₃ by over half.", "The gradients are those of the magnetic state, whose order, uneven filling of the orbitals or slight distortion can give a site a gradient or an asymmetry that the structure's symmetry forbids.", "The remaining notes are on the crystal's structure and ground state.", "r²SCAN can give a metal moments that are too large, or that the real one lacks, and can choose the wrong order."], "caution": "The crystal's structure or ground state is in some doubt; see the notes after the results.", "structure": {"cell": {"a": 20.191, "b": 5.187, "c": 7.024, "beta": 106.05}, "sites": [["Ca", "4i", 0.0849, 0, 0.4151], ["Ca", "4i", 0.1404, 0, 0.9679], ["Ca", "4i", 0.2837, 0, 0.6979], ["Ca", "4i", 0.4741, 0, 0.1912], ["Ir", "2a", 0, 0, 0], ["Bi", "4i", 0.3157, 0, 0.2643]], "relaxed_in": "r²SCAN", "starting_structure": "a calculated one from the Alexandria database"}, "values": {"sites": {"Ir": {"isomer_shift_mm_per_s": 2.02, "quadrupole_splitting_mm_per_s": -0.68, "Vzz_1e21_V_per_m2": -4.36, "asymmetry": 0.29, "Vzz_axis": "at 26° to its shortest bond (to Ca)", "contact_hyperfine_field_T": null}}}, "ground_state": {"method": "r²SCAN", "program": "dft", "energy_above_hull_meV_per_atom": 101, "magnetic_order": "ferromagnetic", "kind_of_order_is_decided_in_this_method": false}, "notes_on_the_results": {"notes": ["The parameters are for atoms at rest. Velocities are for the γ ray of 73 keV. The splitting has the sign of eQVzz, for the ground level's tabulated quadrupole moment Q of +751 mb (Stone, IAEA, INDC(NDS)-0833, 2021).", "At Ir the calculation gives a contact hyperfine field of +77.8 T, counted as positive along the crystal's net spin moment.", "The isomer shift is against Ir metal, from the density at the nucleus by a straight line that is fitted to the measured shifts of 7 sites. So few sites make the known error itself unsure, and five of them are complex ions, which we calculated in salts of our own choice.", "The remaining notes are on the crystal's structure and ground state.", "The magnetic order is undecided, since a rougher run with opposed spins, which are slight within the atomic spheres, ended near or below parallel spins and wasn't followed up."]}, "run_times": {"this_property": ["r²SCAN single point with electric field gradients (11 atoms, 576 k-points, spin-polarised): 3.4 min on 16 vCPUs (Intel Xeon).", "r²SCAN single point with electric field gradients on a coarser k-mesh as a check (11 atoms, 280 k-points, spin-polarised): 77 s on 16 vCPUs (Intel Xeon).", "Together these used 75 vCPU-minutes."]}}